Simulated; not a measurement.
{"formula": "YRhNpO6", "space_group": "P-31c", "property": "refractive index and optical absorption", "method": {"name": "r²SCAN by independent particles, moved to HSE06's gap, without excitons, local fields, phonons or spin–orbit coupling", "program": "dft", "known_error": "We have no test on magnets, and in our tests on 54 other crystals with direct gaps over 1.2 eV, it missed the refractive index measured below the gap by 3% on average."}, "notes": ["In a magnet one shift for all transitions is crude, and those within an ion's own shell, which colour many such crystals, are missing. With Np, spin–orbit coupling could lower the edge by anything from almost nothing to about 1.2 eV, and no value from this spectrum is corrected for that. If p, d or f levels of Np form a band edge, spin–orbit coupling mixes them, which can brighten a weak or forbidden transition, though not one that parity forbids. r²SCAN misplaces the f levels of Np, so the transitions from or to them are unreliable.", "Spin–orbit coupling, which is left out, splits a partly filled f shell, and may change the gap and this spectrum markedly.", "The onsets share the error of HSE06's gap. We have no test on such magnets, and in our tests on four magnetic dioxides of actinides HSE06 missed the measured gap by 0.3 eV on average.", "Coordinates of k are in the reciprocal axes of the conventional cell.", "The remaining notes are on the crystal's structure and ground state.", "A partly filled 5f shell has several states in r²SCAN, and a calculation can end in one that is up to 0.1 eV per atom above the lowest, with another gap and another ranking of the magnetic orders.", "The ground state's moments on neptunium are the spins alone, without the orbital moments that spin–orbit coupling brings. The real moments on neptunium, and their order, may be quite different, or they may vanish.", "r²SCAN puts the filled 5f levels of neptunium too high and the empty ones too low, so the real gap may be much wider than r²SCAN's, as it was by 1.5 to 2 eV in our tests of three dioxides.", "With spin–orbit coupling a gap in r²SCAN is usually too narrow, so it needn't be nearer the real one than the gap without.", "r²SCAN can choose the wrong magnetic order, or give one to a crystal that really has none."], "caution": "The crystal's structure or ground state is in some doubt; see the notes after the results.", "structure": {"cell": {"a": 5.222, "c": 10.123}, "sites": [["Y", "2b", 0, 0, 0], ["Rh", "2c", "1/3", "2/3", 0.25], ["Np", "2d", "2/3", "1/3", 0.25], ["O", "12i", 0.0077, 0.3504, 0.1367]], "relaxed_in": "r²SCAN", "starting_structure": "a calculated one from the Alexandria database"}, "values": {"refractive_index_at_long_wavelengths": 2.36, "electronic_permittivity": 5.57, "refractive_index_at_589_nm": 2.51, "refractive_index_at_589_nm_by_polarisation": {"across c": 2.63, "along c": 2.26}, "birefringence_at_long_wavelengths": 0.278, "birefringence_at_589_nm": 0.369, "abbe_number": 9.4, "onset_of_direct_absorption_at_1_per_μm_eV": 2.9, "onset_above_band_gap_eV": 0.14, "onset_of_direct_absorption_at_10_per_μm_eV": 3.13, "direct_absorption_at_589_nm_per_μm": 0, "efficiency_of_an_ideal_solar_cell_0.5_μm_thick_by_direct_absorption_percent": 5.5}, "ground_state": {"method": "r²SCAN", "program": "dft", "energy_above_hull_meV_per_atom": 18, "magnetic_order": "ferromagnetic", "kind_of_order_is_decided_in_this_method": false}, "notes_on_the_results": {"notes": ["Every transition is moved up by 1.23 eV, which makes the least direct gap 2.89 eV, as in HSE06. The band gap in HSE06 is 2.76 eV, and without phonons nothing is absorbed between the two.", "The transition across r²SCAN's least direct gap, at a point near k = (0.22, 0.21, 0.48), is weak: its Kane energy 2|p|²/m is 0.02 eV, as a mean over polarisations (0.03 across c and 0.00 along c). The first transition at that point whose mean Kane energy is 1 eV or more lies 3.03 eV higher.", "The polarisations' onsets lie close together: their spread, from where one reaches 1 per μm to where all do, is 0.02 eV.", "Up to 10 eV, the mean ε₂, smoothed by 0.1 eV, has peaks of 4.6 at 3.6 eV, 3.9 at 4.6 eV, 6.4 at 7.6 eV and 4.9 at 8.6 eV.", "Sunlight (AM1.5G) offers 3.4 mA/cm² above the band gap of 2.76 eV, of which a film 500 nm thick on a mirror, with no reflection at its front, absorbs 2.4 by direct transitions. With only the radiative loss of a perfect absorber with that gap, a film's efficiency would be 5.5%.", "The remaining notes are on the crystal's structure and ground state.", "The magnetic order is undecided, since the lowest states are too close to rank with confidence."]}, "run_times": {"this_property": ["HSE06 single point with band energies, 2 runs (18 atoms, 32 k-points, bands at 2 k-points, spin-polarised): 2.1 to 2.8 min each on 16 vCPUs (Intel Xeon).", "PBEsol+U single point, 2 runs (18 atoms, 12 k-points, spin-polarised): 7 to 8 s each on 4 vCPUs (AMD EPYC).", "PBEsol+U search for the lowest filling of the orbitals (18 atoms, 12 k-points, spin-polarised, light settings): 1.7 min on 4 vCPUs (AMD EPYC).", "r²SCAN single point with independent-particle optics, 2 runs (18 atoms, 196 k-points, spin-polarised): 40 s (1 k-point for the optics, 70 empty bands) and 6.2 min (97 empty bands, k·p interpolation between the k-points) on 16 vCPUs (Intel Xeon).", "Together these used 3.3 vCPU-hours."]}}